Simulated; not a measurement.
{"formula": "BiPdS", "space_group": "P2_13", "property": "Bader charges", "method": {"name": "r²SCAN, with Bader's analysis of the density", "program": "our DFT code", "known_error": "In our tests on over 100 crystals, our DFT code's and VASP's mean charges of an element differed by 0.01 e in the median, and by about 0.3 e at most, in perchlorates, where our DFT code's match a calculation with all the electrons."}, "notes": ["A Bader charge is not an oxidation state: in a salt it's usually smaller, and in an alloy it also counts how the atoms share the space.", "Our own script averages the atoms' charges, and gives any maximum of the density on a bond between two like atoms of a non-metal or metalloid to those atoms.", "Electrons between the atoms, as in an electride, count as an atom's unless the density has a maximum there.", "The values leave out spin–orbit coupling."], "values": {"mean_charges_e": {"Bi": 0.82, "Pd": -0.08, "S": -0.74}, "mean_basin_volumes_Å3": {"Bi": 23.9, "Pd": 18.3, "S": 21.7}}, "structure": {"cell": {"a": 6.347}, "sites": [["Bi", "4a", 0.1234, 0.1234, 0.1234], ["Pd", "4a", 0.7679, 0.7679, 0.7679], ["S", "4a", 0.3631, 0.3631, 0.3631]], "relaxed_in": "r²SCAN", "starting_structure": "a calculated one, made by putting other elements into a structure from the Materials Project or the Crystallography Open Database and relaxing it with the learned potential PET-OMat"}, "ground_state": {"method": "r²SCAN", "program": "our DFT code", "energy_above_hull_meV_per_atom": 0, "magnetic_order": "none"}, "run_times": {"this_property": ["Our DFT code, r²SCAN single point with Bader charges (12 atoms, 432 k-points): 38 s on 4 vCPUs (AMD EPYC)."]}}